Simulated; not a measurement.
{"formula": "GaTe", "space_group": "C2/m", "property": "relaxed structure and ground state", "method": {"name": "MS2", "program": "VASP 6.6.1", "in_general": "The crystal is relaxed with density functional theory in VASP, a plane-wave PAW code, using MS2, a meta-GGA functional, with spin. DFT starts from a learned potential's guess (PET-MAD or PET-OMat) where that lies near the starting structure, and from the starting structure too where the guess goes far. A few collinear magnetic orders are tried wherever a moment survives, and the relaxation keeps the starting symmetry unless such an order lowers it. All this is at 0 K, for perfectly ordered crystals, without zero-point energy, spin–orbit coupling, a Hubbard U or long-range dispersion forces. VASP gives the energies, forces and stresses, and our own optimiser moves the atoms and the cell, with the stress corrected for the finite cutoff. In our tests, runs on one structure settled in states up to 0.17 eV per atom apart, and volumes were up to 8% too small.", "caveats": ["Spin–orbit coupling, which is left out, may narrow this gap. In our tests on 257 tellurides, pooled over methods from PBE and r²SCAN to hybrids and G₀W₀, it took 0.2 eV off the gap in the median, and up to 0.6."]}, "structure": {"cell": {"a": 18.179, "b": 4.074, "c": 10.763, "beta": 107.53}, "sites": [["Ga", "4i", 0.0626, 0, 0.0837], ["Ga", "4i", 0.2619, 0, 0.695], ["Ga", "4i", 0.3599, 0, 0.584], ["Te", "4i", 0.0448, 0, 0.3223], ["Te", "4i", 0.3355, 0, 0.3293], ["Te", "4i", 0.3481, 0, 0.9428]], "relaxed_in": "MS2", "starting_structure": "a measured one from the Crystallography Open Database", "before_relaxation": {"space_group": "C2/m", "cell": {"a": 17.404, "b": 4.077, "c": 10.458, "beta": 104.44}, "sites": [["Ga", "4i", 0.0632, 0, 0.0827], ["Ga", "4i", 0.2589, 0, 0.6994], ["Ga", "4i", 0.3626, 0, 0.5809], ["Te", "4i", 0.0403, 0, 0.3274], ["Te", "4i", 0.3417, 0, 0.3223], ["Te", "4i", 0.3434, 0, 0.9487]]}}, "values": {"volume_Å3_per_atom": 31.67, "density_g_per_cm3": 5.17, "formation_energy_eV_per_atom": -0.336, "band_gap_eV": 1.43, "least_direct_gap_eV": 1.45, "magnetic_order": "none"}, "measured": ["Measured at an unlisted temperature: a = 17.404 Å, b = 4.077 Å, c = 10.458 Å and β = 104.44° (Julien-Pouzol et al., Acta Crystallographica B 35, 2848, 1979; COD 2107252). The relaxed volume is 5.8% larger. In the measured cell, the relaxed fractional coordinates put every atom within 0.15 Å of its measured place."], "notes_on_the_results": {"notes": ["Relaxed GaTe: space group C2/m, 12 atoms in the primitive cell, 31.67 Å³ per atom, 5.17 g/cm³", "Neighbours: Ga1 has 1 Ga at 2.44 Å and 3 Te (2 at 2.67 and 1 at 2.68 Å) [GaTe₃, with angles of 99 and 111°]. Ga2 has 1 Ga at 2.43 Å and 3 Te (1 at 2.65 and 2 at 2.66 Å) [GaTe₃, with angles of 100 and 106°]. Ga3 has 1 Ga at 2.43 Å and 3 Te (1 at 2.64 and 2 at 2.67 Å) [GaTe₃, with angles of 100 and 106°]. Te1 has 3 Ga (2 at 2.67 and 1 at 2.68 Å). Te2 has 3 Ga (1 at 2.64 and 2 at 2.66 Å). Te3 has 3 Ga (1 at 2.65 and 2 at 2.67 Å).", "The strongest bonds, judged by their lengths, form layers, and the shortest contact between those is Te–Te at 4.23 Å.", "DFT ends in this structure both from the starting structure and from a learned potential's guess.", "Formation energy: −0.336 eV per atom, from α-Ga (space group Cmce) and trigonal Te (space group P3_121).", "Magnetism: no moments survive from a start with parallel spins.", "Band gap (MS2): 1.43 eV, indirect, from a point near k = (0.83, 0, 0) to a point near k = (0.95, 0, −0.26). At their nearest, the two edges' k-points lie 0.15 Å⁻¹ apart. The least direct gap is 1.45 eV, at a point near k = (0.95, 0, −0.26). Spin–orbit coupling, which is left out, may narrow this gap. In our tests on 257 tellurides, pooled over methods from PBE and r²SCAN to hybrids and G₀W₀, it took 0.2 eV off the gap in the median, and up to 0.6. Here k is in the reciprocal axes of the conventional cell."]}, "run_times": {"this_calculation": ["VASP, MS2 single point, 2 runs (12 atoms, 15 k-points, spin-polarised, light settings): 6.9 min each on 4 vCPUs (AMD EPYC).", "The learned potential PET-OMat, finite-difference Hessian to precondition DFT's relaxation, 4 runs (12 atoms): 8 to 11 s each on 4 vCPUs, summing to 38 s.", "VASP, MS2 relaxation, 4 runs (12 atoms): from 8.3 min (10 k-points, 5 steps) to 16 min (15 k-points, 7 steps) on 16 vCPUs, summing to 47 min.", "VASP, MS2 single point with band energies (12 atoms, 36 k-points, bands at 159 k-points): 11 min on 16 vCPUs (Intel Xeon).", "Together these used 16 vCPU-hours."]}}